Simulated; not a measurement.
{"formula": "Bi2MgO6", "space_group": "P4_2/mnm", "property": "point defect", "of": {"defect": "interstitial Bi"}, "method": {"name": "r²SCAN supercell at one k-point, searched from several starting structures in PBEsol, corrected for its size, and set against HSE06's band edges", "program": "VASP 6.6.1, with our DFT code for the band edges and the permittivity, and pydefect 0.10.1 for the correction", "known_error": "This sort of defect wasn't checked systematically, but donors' levels deeper than 0.1 eV were 0.4 eV from measured ones on average, and anion vacancies' 0.6 eV; formation energies were 0.5 eV off for Schottky and Frenkel pairs, nearly all in halides, and a like calculation of neutral oxygen vacancies was 0.8 eV off."}, "notes": ["Charges from +3 to +1 were calculated, in a supercell of 72 atoms whose images lie 9.7 Å apart. There, at one mean-value k-point, away from Γ, VASP relaxed 14 defect structures with PBEsol, and then, with r²SCAN, the best at each charge that the defect held. A relaxation stops, often at its first step in the second functional, once it is predicted to gain under 4 meV more in the first or 8 meV in the second, and that gain is counted. One that runs out of steps may have up to 50 meV left. The size correction (after Kumagai and Oba) uses a static permittivity of 12.0 to 16.0 by axis, from our DFT code's perturbation theory with r²SCAN. That functional gives this crystal a direct gap of only 0.10 eV, so the permittivity is a rough one, from a coarse k-mesh that avoids the points of high symmetry.", "By these energies the crystal can't form from O₂ at 1000 K and 1 bar (−1.10 eV for O), so, of the growths that its competing phases allow, the one that needs the least of that gas is taken, whether or not it is the best. These energies put the crystal 11 meV per atom above its competing phases of other formulas, which is within the functional's error, so it is taken as level with them, which narrows the chemical potentials' range or fixes them. From its element at 0 K, whatever else that would form, it costs 3.30 eV less.", "The values leave out spin–orbit coupling.", "The remaining notes are on the crystal's structure and ground state.", "The ground state's two gaps alone don't show whether spin–orbit coupling has inverted the bands."], "caution": "Some of these results are doubtful; see the notes after them.", "values": {"host_band_gap_eV": 1.04, "stable_charges": null, "transition_levels": [{"charges": "+3/+2", "above_valence_band_eV": 0.93, "below_conduction_band_eV": 0.11, "kind": "shallow donor"}, {"charges": "+2/+1", "above_valence_band_eV": 0.99, "below_conduction_band_eV": 0.05, "kind": "shallow donor"}, {"charges": "+1/0", "above_valence_band_eV": 1.02, "below_conduction_band_eV": 0.01, "kind": "shallow donor"}], "formation_energy_with_fermi_level_at_valence_band_top_eV": {"+3": -0.09, "+2": 0.84, "+1": 1.83, "0": 2.85}, "formation_energy_with_fermi_level_in_mid_gap_eV": null, "growth_for_these_energies": {"chemical_potentials_from_elements_at_0_K_eV": {"Bi": -3.3}, "in_equilibrium_with": ["the phases into which the crystal would decompose, in its place", "solid BiO₂ from the Materials Project", "solid Bi₂Mg₄O₉ from Alexandria"]}}, "structure": {"cell": {"a": 4.843, "c": 9.762}, "sites": [["Bi", "4e", 0, 0, 0.333], ["Mg", "2a", 0, 0, 0], ["O", "4f", 0.3035, 0.3035, 0], ["O", "8j", 0.3075, 0.3075, 0.3344]], "relaxed_in": "r²SCAN", "starting_structure": "a calculated one from the Materials Project"}, "ground_state": {"method": "r²SCAN", "program": "our DFT code", "energy_above_hull_meV_per_atom": 14, "magnetic_order": "none"}, "notes_on_the_results": {"notes": ["Aligned by the mean electrostatic potential, HSE06's valence-band top lies 0.90 eV below r²SCAN's, and its conduction-band bottom 0.11 eV above r²SCAN's, whose gap is 0.03 eV with the supercell's settings. Since its bands meet or nearly do, r²SCAN's edges needn't be the same states as HSE06's, so whatever rests on them is rough. Unless it is said below, a deep level stays put while those edges move, so its depth changes by that edge's shift.", "The level (+3/+2) is shallow: no deeper state of its electron was found by a search that began in PBEsol, and a hydrogen-like model with a calculated band mass of 0.18 free-electron masses binds it by roughly 0.11 eV. The level (+2/+1) is shallow: no deeper state of its electron was found by a search that began in PBEsol, and a hydrogen-like model with a calculated band mass of 0.18 free-electron masses binds it by roughly 0.047 eV. The level (+1/0) is shallow: no supercell had that charge, and a hydrogen-like model with a calculated band mass of 0.18 free-electron masses binds it by roughly 0.012 eV. At a charge of +3 the electron has a wide orbital made of the band's own states, so that electron's energy is counted from the conduction-band bottom, and moves with it from r²SCAN to HSE06.", "At a charge of +3, it has 6 O at 2.06 to 2.14 Å.", "No run was made at a charge of 0, so a deeper state there isn't ruled out. No run was made at a negative charge, since the search stops where PBEsol shows no level of the defect's own for more electrons, so such a state isn't ruled out. The search stops at a charge of +3, though the defect has more electrons to lose. So a level may be missing, and the formation energy too high where the Fermi level is low.", "A separate search, for the crystal's doping limits, found this defect lower, with a formation energy at the valence-band top of −1.36 eV at a charge of +5 and −0.56 eV at +4. So which charges are stable isn't settled, nor is any level or energy that this undercuts.", "These numbers aren't settled, and are only for information. The charges that came out stable are +3, +2, +1 and 0. In mid-gap the formation energy came out at 1.46 eV.", "With the Fermi level less than 0.03 eV above the valence-band top its energy is below zero, so it would form until it had pushed the Fermi level back.", "The size correction reaches 2.5 eV, so the energy at a charge of +3 is less sure. Only its likeliest places were calculated, so a lower one may have been missed. With so narrow a gap in r²SCAN the bands are far from parabolic, so the band mass is rough, and so is a shallow level's depth. Only the nearest neighbours are listed, so longer bonds may be left out.", "The remaining notes are on the crystal's structure and ground state.", "In r²SCAN, a gap as narrow as this crystal's is often half the real one, or less."]}, "run_times": {"this_property": ["Our DFT code, HSE06 single point (18 atoms, 64 k-points): 32 s on 16 vCPUs (AMD EPYC).", "Our DFT code, r²SCAN single point with band energies (18 atoms, 72 k-points, bands at 4 k-points): 19 s on 4 vCPUs (Intel Xeon).", "Our DFT code, r²SCAN DFPT permittivity and Born charges with their ground state (18 atoms, 75 k-points): 2.5 min on 16 vCPUs (AMD EPYC).", "Our DFT code, r²SCAN DFPT Γ-point phonons with their ground state (18 atoms, 75 k-points): 15 min on 16 vCPUs (AMD EPYC).", "pydefect, finite-size charge corrections, 16 runs: 2 to 3 s each on 4 vCPUs (AMD EPYC), summing to 35 s.", "Its runs, timed or not, include those on the perfect crystal, and any on an element, but not those behind its hull of competing phases."]}}